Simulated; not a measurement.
{"formula": "ScNbO4", "space_group": "Pnc2", "property": "lattice thermal conductivity", "of": {"temperature_K": 600}, "method": {"name": "the phonons' Boltzmann equation with three-phonon, four-phonon and isotope scattering, and wave-like tunnelling between branches, on forces from r²SCAN", "program": "The DFT code, phono3py 4.13 and FourPhonon 1.3, with our own scripts for the force constants", "known_error": "In our test of r²SCAN near 300 K on 7 crystals with such strongly damped phonons, it was typically a factor of 1.4 from the measured value, and mostly too low."}, "notes": ["The crystal is taken as perfectly ordered, and any mixing of its elements on one kind of site, as in a solid solution, would usually lower the conductivity, and greatly if their masses differ widely.", "The conductivity is a mean over directions, for the perfect lattice as it is at 0 K, whether or not that survives to this temperature.", "The force constants were fitted to the forces in 118 randomly displaced supercells, with Born charges found by perturbation theory with r²SCAN.", "The strongest bonds set the cubic forces' share, which says little of a loosely held atom.", "The carriers' medians are weighted by the heat that each mode carries, and that of the free path needn't be the product of the other two. These medians follow whichever modes still carry the heat, so more scattering can raise them.", "Branches are counted from the lowest at each wavevector.", "The phonons' mesh has 729 wavevectors, and a listed mode's share of the heat is that of all its equivalent wavevectors together. The modes nearest Γ also stand for the longer waves that the mesh misses, so their shares, and those of the lowest frequencies, depend on the mesh.", "Tunnelling between branches is in the conductivity, and is left out of the shares of the heat and of the medians.", "The grains' walls are taken to scatter every phonon. The values by axis within one grain have the bulk crystal's tunnelling.", "An element's sites are numbered in the order in which the structure lists them.", "Wavevectors q are in the reciprocal axes of the conventional cell.", "The remaining notes are on the crystal's structure and ground state.", "In a wide-gap oxide of Ti, V, Nb, Ta, Mo or W, the gap in r²SCAN is typically 0 to 15% below the measured edge of absorption, by our tests."], "caution": "Some of these results are doubtful; see the notes after them.", "structure": {"cell": {"a": 5.104, "b": 4.813, "c": 5.705}, "sites": [["Sc", "2a", 0, 0, 0], ["Nb", "2b", 0.5, 0, 0.3667], ["O", "4c", 0.189, 0.2115, 0.2853], ["O", "4c", 0.337, 0.7397, 0.5658]], "relaxed_in": "r²SCAN", "starting_structure": "a calculated one from the Alexandria database"}, "values": {"conductivity_W_per_m_K": 4.0, "conductivity_by_axis_W_per_m_K": {"a": 4.4, "b": 4.3, "c": 3.3}, "isotopically_pure_conductivity_W_per_m_K": 4.0, "conductivity_in_100_nm_grains_W_per_m_K": 3.3, "conductivity_by_axis_within_one_100_nm_grain_W_per_m_K": {"a": 3.7, "b": 3.5, "c": 2.8}, "frequency_below_which_heat_is_carried_in_100_nm_grains_cm-1": {"50%": 95, "90%": 295}, "percent_of_heat_by_the_lowest_three_branches_in_100_nm_grains": 70, "lattice_thermal_diffusivity_mm2_per_s": 1.2, "isochoric_heat_capacity_MJ_per_m3_K": 3.27, "heat_carriers": {"median_free_path_nm": 13, "median_speed_km_per_s": 3.5, "median_lifetime_ps": 3.0, "percent_of_heat_capacity_that_carries_half_the_heat": 0.86}, "frequency_below_which_heat_is_carried_cm-1": {"50%": 83, "90%": 263}, "percent_of_heat_by_frequency_cm-1": {"0 to 50": 22, "50 to 100": 39, "100 to 150": 16, "150 to 200": 7, "200 to 250": 5, "250 to 300": 3, "300 to 350": 2, "350 to 400": 1, "over 400": 5}, "percent_of_heat_by_branch": {"1": 27, "2": 25, "3": 23, "4": 2, "5": 3, "6": 2, "7 to 36": 17}, "modes_that_carry_the_most_heat": [{"branch": 3, "at": "q = (0, 1/9, 0)", "equivalent_wavevectors": 2, "frequency_cm-1": 57, "speed_km_per_s": 7.3, "lifetime_ps": 12, "percent_of_heat": 3.4}, {"branch": 2, "at": "q = (1/9, 0, 0)", "equivalent_wavevectors": 2, "frequency_cm-1": 33, "speed_km_per_s": 4.5, "lifetime_ps": 27, "percent_of_heat": 2.5}, {"branch": 3, "at": "q = (1/9, 0, 0)", "equivalent_wavevectors": 2, "frequency_cm-1": 55, "speed_km_per_s": 7.3, "lifetime_ps": 9.9, "percent_of_heat": 2.5}, {"branch": 1, "at": "q = (1/9, 0, 1/9)", "equivalent_wavevectors": 4, "frequency_cm-1": 40, "speed_km_per_s": 4.1, "lifetime_ps": 17, "percent_of_heat": 2.2}, {"branch": 3, "at": "q = (0, 0, 1/9)", "equivalent_wavevectors": 2, "frequency_cm-1": 46, "speed_km_per_s": 6.9, "lifetime_ps": 11, "percent_of_heat": 2.0}, {"branch": 1, "at": "q = (1/9, 1/9, 1/9)", "equivalent_wavevectors": 8, "frequency_cm-1": 41, "speed_km_per_s": 3.4, "lifetime_ps": 12, "percent_of_heat": 2.0}, {"branch": 3, "at": "q = (1/9, 1/9, 0)", "equivalent_wavevectors": 4, "frequency_cm-1": 83, "speed_km_per_s": 7.2, "lifetime_ps": 4.7, "percent_of_heat": 2.0}, {"branch": 2, "at": "q = (0, 1/9, 0)", "equivalent_wavevectors": 2, "frequency_cm-1": 34, "speed_km_per_s": 4.4, "lifetime_ps": 19, "percent_of_heat": 1.9}], "heat_capacity_weighted_anharmonic_linewidth_percent_of_frequency": 4.2, "cubic_forces_at_classical_thermal_displacements_percent_of_harmonic": 20, "four_phonon_percent_of_heat_carrying_phonons_scattering": 6, "tunnelling_percent_of_conductivity": 20}, "ground_state": {"method": "r²SCAN", "program": "dft", "energy_above_hull_meV_per_atom": 14, "magnetic_order": "none"}, "notes_on_the_results": {"notes": ["The conductivity would be 6% higher without four-phonon scattering, and unchanged in the relaxation-time approximation.", "Our own correction for the longest sound waves, which phono3py's mesh samples poorly, gives 11% of the conductivity.", "Tunnelling isn't calculated again for the mean values without four-phonon scattering, with one isotope of each element and in grains, but is held at 0.78 W/(m K).", "By the fitted force constants, the lowest optical mode at Γ is 154 cm⁻¹, moving the atoms mostly along b, with 41% of its kinetic energy on Nb, 31% on Sc and 28% on O (17% on O2 and 11% on O1); and the lowest mode of the waves that double the cell, at q = (0, 0, 1/2), is 89 cm⁻¹, with 53% of its kinetic energy on Nb, 26% on Sc and 21% on O (12% on O2).", "At 600 K its phonons are strongly damped. Heat then also shifts their frequencies, which is left out, and can change the value by a third or more.", "A separate calculation of its harmonic spectrum, by frozen waves, found no imaginary mode at its own wavevectors.", "The remaining notes are on the crystal's structure and ground state.", "The crystal lies 14 meV per atom above another structure of this formula, one from the Materials Project in space group P2/c."]}, "run_times": {"this_property": ["Drawing of randomly displaced supercells: 2 s on 4 vCPUs (AMD EPYC).", "r²SCAN single point, 36 runs: from 8 s (48 atoms, 12 k-points) to 23 s (60 atoms, 9 k-points) on 16 vCPUs, summing to 7.5 min.", "r²SCAN single point, 86 runs: from 10 s (48 atoms, 4 k-points) to 46 s (60 atoms, 6 k-points) on 4 vCPUs (AMD EPYC), summing to 30 min.", "r²SCAN DFPT permittivity and Born charges with their ground state (12 atoms, 72 k-points, further k-points of its own for the field's response): 11 s on 16 vCPUs (AMD EPYC).", "phono3py and FourPhonon, phonon Boltzmann transport with three-phonon scattering and randomly sampled four-phonon processes, after a fit of force constants to given forces (12 atoms, 729 three-phonon q-points): 3.9 min on 16 vCPUs (AMD EPYC).", "Together these used 5.1 vCPU-hours."]}}